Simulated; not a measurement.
{"formula": "Nb3Si2", "space_group": "P4/mbm", "property": "Bader charges", "method": {"name": "r²SCAN, with Bader's analysis of the density", "program": "our DFT code", "known_error": "In our tests on over 100 crystals, our DFT code's and VASP's mean charges of an element differed by 0.01 e in the median, and by about 0.3 e at most, in perchlorates, where our DFT code's match a calculation with all the electrons."}, "notes": ["Sites are numbered by element in the order of the structure's list, and are given only where an element's atoms differ by 0.05 e or more.", "A Bader charge is not an oxidation state: in a salt it's usually smaller, and in an alloy it also counts how the atoms share the space.", "Our own script averages the atoms' charges, and gives any maximum of the density on a bond between two like atoms of a non-metal or metalloid to those atoms.", "Electrons between the atoms, as in an electride, count as an atom's unless the density has a maximum there."], "structure": {"cell": {"a": 6.732, "c": 3.503}, "sites": [["Nb", "2a", 0, 0, 0], ["Nb", "4h", 0.1718, 0.6718, 0.5], ["Si", "4g", 0.3729, 0.8729, 0]], "relaxed_in": "r²SCAN", "starting_structure": "a calculated one from the Materials Project"}, "values": {"mean_charges_e": {"Nb": 0.76, "Si": -1.15}, "charges_of_unlike_sites_e": {"Nb1": 0.65, "Nb2": 0.82}, "mean_basin_volumes_Å3": {"Nb": 15.3, "Si": 16.7}}, "ground_state": {"method": "r²SCAN", "program": "our DFT code", "energy_above_hull_meV_per_atom": 16, "magnetic_order": "none"}, "run_times": {"this_property": ["Our DFT code, r²SCAN single point with Bader charges (10 atoms, 576 k-points): 40 s on 4 vCPUs (AMD EPYC)."]}}